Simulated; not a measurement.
{"formula": "Ti3S", "space_group": "I-4", "property": "relaxed structure and formation energy", "method": {"name": "r²SCAN", "program": "dft", "known_error": "On compounds other than oxides and halides in our tests, it missed measured formation enthalpies by 0.06 eV per atom and volumes by 1.6% on average. Its competing phases and elements may have used any of our builds. Put on one zero, their energies agreed within 0.13 meV per atom in nine of ten, but about one magnetic run in fifty ended in another state."}, "notes": ["A learned potential took the relaxation's first steps, and DFT finished it. No distortion of lower symmetry was looked for, except any that an order of spins or orbitals brings, so the crystal may be unstable against one.", "The hull is built from a list of measured and predicted phases of these elements, in the same method. Most of those were relaxed by a learned potential and then loosely by DFT, which in a few left the potential's cell as it was.", "In our tests the cohesive energies of 22 transition metals missed by 0.4 eV per atom on average, and a compound carries its elements' errors in proportion.", "The states at the Fermi level are averaged over about 0.1 eV.", "A label such as Ti1 counts that element's sites, in the structure's order.", "The formation energy is relative to ω-Ti (lower in r²SCAN than its usual form) and orthorhombic S₈."], "structure": {"cell": {"a": 9.913, "c": 4.867}, "sites": [["Ti", "8g", 0.0225, 0.1382, 0.2297], ["Ti", "8g", 0.0841, 0.605, 0.0222], ["Ti", "8g", 0.1805, 0.7173, 0.5049], ["S", "8g", 0.0389, 0.2088, 0.7252]], "relaxed_in": "r²SCAN", "before_relaxation": {"source": "a guess, made by putting other elements into a known structure and scaling its cell", "space_group": "I-4", "cell": {"a": 10.084, "c": 5.009}, "sites": [["Ti", "8g", 0.0189, 0.1412, 0.2285], ["Ti", "8g", 0.0824, 0.6028, 0.0389], ["Ti", "8g", 0.1862, 0.7172, 0.4869], ["S", "8g", 0.0322, 0.2116, 0.727]]}}, "values": {"formation_energy_eV_per_atom": -0.896, "energy_above_hull_meV_per_atom": 24, "cohesive_energy_eV_per_atom": 5.15, "band_gap_eV": 0.0, "states_at_fermi_level_per_eV_per_atom": 0.83, "unenhanced_sommerfeld_coefficient_mJ_per_K2_per_mol_of_atoms": 1.97, "density_g_per_cm3": 4.88, "volume_Å3_per_atom": 14.95, "magnetic_order": "none", "dimensions_of_bonding": 3, "is_polar": false, "nearest_neighbours_Å": {"Ti–S": 2.46}, "neighbours": {"Ti1": "4 S (1 at 2.51, 1 at 2.52 and 2 at 2.56 Å) and 10 Ti at 2.78 to 3.28 Å", "Ti2": "2 S at 2.47 and 2.64 Å and 12 Ti at 2.67 to 3.25 Å", "Ti3": "3 S (1 at 2.46, 1 at 2.53 and 1 at 2.68 Å) and 10 Ti at 2.77 to 3.13 Å", "S": "9 Ti at 2.46 to 2.68 Å"}, "lowest_mixture_of_other_formulas": [{"formula": "Ti2S", "space_group": "Pnnm", "share_of_atoms": 0.75, "formation_energy_eV_per_atom": -1.209, "structure_is_from": "the Materials Project"}, {"formula": "Ti", "share_of_atoms": 0.25}], "energy_above_that_mixture_meV_per_atom": 11}, "measured": ["Measured on Ti3S (phase not stated): band gap 0 eV (metallic, no gap)."], "notes_on_the_results": {"notes": ["Through its 4 S, Ti1 shares edges with 7 Ti, and corners with 18 Ti (Ti–S–Ti 69 to 147°). Through its 2 S, Ti2 shares an edge with 1 Ti, and corners with 14 Ti (Ti–S–Ti 69 to 146°). Through its 3 S, Ti3 shares edges with 3 Ti, and corners with 18 Ti (Ti–S–Ti 68 to 140°).", "The crystal lies 24 meV per atom above another structure of this formula, one from Alexandria in space group Cmcm. That structure has a formation energy of −0.920 eV per atom and 15.0 Å³ per atom, and is listed with 8 atoms in its primitive cell. On its own mesh of k-points, that structure's gap is zero in r²SCAN.", "No lower state came from starting with parallel or opposed spins."]}, "run_times": {"relaxation_and_ground_state": ["The learned potential PET-MAD, first guess at the structure, which DFT may not use (16 atoms): 15 s on 4 vCPUs (AMD EPYC).", "r²SCAN single point, 3 runs (16 atoms): from 18 s (160 k-points, light settings) to 26 s (45 k-points, spin-polarised) on 4 vCPUs (AMD EPYC), summing to 64 s.", "r²SCAN single point, 17 runs: from 11 s (16 atoms, 160 k-points, spin-polarised, light settings) to 2.1 min (32 atoms, 96 k-points, spin-polarised, light settings) on 16 vCPUs (AMD EPYC), summing to 9.3 min.", "r²SCAN relaxation (16 atoms, 160 k-points, 6 steps): 20 s on 16 vCPUs (AMD EPYC).", "r²SCAN single point with band energies (16 atoms, 180 k-points, bands at 166 k-points): 23 s on 16 vCPUs (AMD EPYC).", "Together these used 2.8 vCPU-hours."]}}